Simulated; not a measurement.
{"formula": "Y2Ga9Al", "space_group": "P4/mmm", "property": "relaxed structure and formation energy", "method": {"name": "r²SCAN", "program": "dft", "known_error": "On alloys and other crystals with few anions or none in our tests, it missed measured formation enthalpies by 0.05 eV per atom and volumes by 1.5% on average. Its competing phases and elements may have used any of our builds. Put on one zero, their energies agreed within 0.13 meV per atom in nine of ten, but about one magnetic run in fifty ended in another state."}, "notes": ["The hull is built from a list of measured and predicted phases of these elements, in the same method. Most of those were relaxed by a learned potential and then loosely by DFT, which in a few left the potential's cell as it was.", "In our tests the cohesive energies of 22 transition metals missed by 0.4 eV per atom on average, and a compound carries its elements' errors in proportion.", "The states at the Fermi level are averaged over about 0.1 eV.", "A label such as Ga1 counts that element's sites, in the structure's order.", "The formation energy is relative to hcp Y (ferromagnetic in r²SCAN, unlike the real metal; the moments lower that metal by about 40 meV per Y atom), α-Ga and fcc Al.", "Our list of phases has no other structure of this formula, so none was compared."], "structure": {"cell": {"a": 4.249, "c": 12.348}, "sites": [["Y", "2g", 0, 0, 0.3251], ["Ga", "1c", 0.5, 0.5, 0], ["Ga", "2e", 0, 0.5, 0.5], ["Ga", "2h", 0.5, 0.5, 0.3409], ["Ga", "4i", 0, 0.5, 0.1462], ["Al", "1a", 0, 0, 0]], "relaxed_in": "r²SCAN", "before_relaxation": {"source": "a calculated one from the Alexandria database", "space_group": "P4/mmm", "cell": {"a": 4.245, "c": 12.744}, "sites": [["Y", "2g", 0, 0, 0.3315], ["Ga", "1c", 0.5, 0.5, 0], ["Ga", "2e", 0, 0.5, 0.5], ["Ga", "2h", 0.5, 0.5, 0.3359], ["Ga", "4i", 0, 0.5, 0.154], ["Al", "1a", 0, 0, 0]]}}, "values": {"formation_energy_eV_per_atom": -0.294, "energy_above_hull_meV_per_atom": 103, "cohesive_energy_eV_per_atom": 3.41, "band_gap_eV": 0.0, "states_at_fermi_level_per_eV_per_atom": 0.38, "unenhanced_sommerfeld_coefficient_mJ_per_K2_per_mol_of_atoms": 0.89, "density_g_per_cm3": 6.2, "volume_Å3_per_atom": 18.58, "magnetic_order": "none", "dimensions_of_bonding": 3, "is_polar": false, "nearest_neighbours_Å": {"Ga–Al": 2.79, "Ga–Ga": 2.79, "Y–Ga": 3.01}, "neighbours": {"Y": "12 Ga (4 at 3.01, 4 at 3.03 and 4 at 3.06 Å) [cuboctahedron]", "Ga1": "8 Ga at 2.79 Å and 4 Al at 3.00 Å [cuboctahedron]", "Ga2": "8 Ga (4 at 2.89 and 4 at 3.00 Å) and 4 Y at 3.03 Å [cuboctahedron]", "Ga3": "8 Ga (4 at 2.89 and 4 at 3.21 Å) and 4 Y at 3.01 Å [cuboctahedron]", "Ga4": "8 Ga (2 at 2.79, 4 at 3.00 and 2 at 3.21 Å), 2 Al at 2.79 Å and 2 Y at 3.06 Å", "Al": "12 Ga (8 at 2.79 and 4 at 3.00 Å) [cuboctahedron]"}, "lowest_mixture_of_other_formulas": [{"formula": "YGa6", "space_group": "P4/nbm", "share_of_atoms": 0.642, "formation_energy_eV_per_atom": -0.345, "structure_is_from": "the Materials Project"}, {"formula": "Y3Ga8", "space_group": "C2/m", "share_of_atoms": 0.275, "formation_energy_eV_per_atom": -0.64, "structure_is_by_analogy": true}, {"formula": "Al", "share_of_atoms": 0.083}], "energy_above_that_mixture_meV_per_atom": 103}, "notes_on_the_results": {"notes": ["DFT reaches this structure both by itself and after a learned potential has taken the relaxation's first steps. No distortion of lower symmetry was looked for, except any that an order of spins or orbitals brings, so the crystal may be unstable against one.", "No moments survive from a start with parallel spins."]}, "run_times": {"relaxation_and_ground_state": ["The learned potential PET-MAD, first guess at the structure, which DFT may not use (12 atoms): 15 s on 4 vCPUs (AMD EPYC).", "r²SCAN single point, 5 runs (12 atoms): from 9 s (144 k-points, light settings) to 16 s (384 k-points) on 4 vCPUs (AMD EPYC), summing to 62 s.", "r²SCAN relaxation (12 atoms, 243 k-points, 9 steps): 12 s on 16 vCPUs (AMD EPYC).", "r²SCAN relaxation (12 atoms, 100 k-points, 8 steps): 22 s on 4 vCPUs (AMD EPYC).", "r²SCAN single point with band energies (12 atoms, 196 k-points, bands at 121 k-points): 8 s on 16 vCPUs (AMD EPYC).", "Together these used 12 vCPU-minutes."]}}